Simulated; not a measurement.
{"formula": "Na2Cu(CO3)2", "space_group": "P2_1/c", "property": "phonon spectrum", "method": {"name": "harmonic phonons by finite displacements in r²SCAN", "program": "The DFT code for the forces and phonopy 4.13 for the interpolation, with our own scripts for the force constants and sums", "known_error": "In our tests of r²SCAN on magnetic insulators, mostly with a U, the highest optical frequency at Γ, without any longitudinal shift, was typically 1% from the measured one and at worst 35% (17 crystals), and the entropy, which lacks the spins' part, up to 22% too low (4)."}, "notes": ["The force constants are from frozen waves at 8 distinct wavevectors, on a superlattice that is at least 11 Å across.", "The LO–TO splitting is from Born charges and ε∞ found by perturbation theory with PBEsol+U, on the crystal as relaxed in PBEsol+U, with a U of 7 eV on Cu, so the longitudinal modes and the highest frequency are less sure than the rest.", "The optical frequencies at Γ are without the shift of the longitudinal modes.", "The sums over the modes are given whether or not the crystal survives to each temperature, and leave out anharmonicity, thermal expansion and the spins' part.", "An instability between the calculated wavevectors could be missed, as could a weak one to a uniform strain.", "The Debye temperature is that of a Debye spectrum with the same mean frequency, and can lie far from the usual one, which rests on the sound waves.", "The dispersion's lines are in the reciprocal axes of the conventional cell, and run from Γ up to the wave that doubles the primitive cell. A point with * is interpolated, which is least sure for the lowest branches, and can make a real mode imaginary. At ζ = 0 the longitudinal modes have their shift for that direction.", "Wavevectors q are in the reciprocal axes of the conventional cell.", "The remaining notes are on the crystal's structure and ground state.", "r²SCAN can choose the wrong magnetic order, or give one to a crystal that really has none."], "caution": "The crystal's structure or ground state is in some doubt; see the notes after the results.", "structure": {"cell": {"a": 5.638, "b": 8.072, "c": 6.148, "beta": 115.17}, "sites": [["Na", "4e", 0.3632, 0.0923, 0.684], ["Cu", "2a", 0, 0, 0], ["C", "4e", 0.1934, 0.7319, 0.8698], ["O", "4e", 0.0214, 0.2227, 0.1196], ["O", "4e", 0.2144, 0.5751, 0.8264], ["O", "4e", 0.3776, 0.6681, 0.4036]], "relaxed_in": "r²SCAN", "starting_structure": "a measured one from the Crystallography Open Database"}, "values": {"has_imaginary_modes": false, "highest_frequency_cm-1": 1589, "optical_frequencies_at_gamma_cm-1": [88, 102, 115, 116, 119, 121, 127, 132, 137, 147, 152, 156, 164, 168, 169, 174, 182, 195, 205, 205, 205, 211, 213, 216, 228, 230, 231, 248, 254, 270, 284, 286, 307, 384, 391, 398, 400, 414, 415, 677, 689, 690, 690, 729, 737, 744, 747, 835, 836, 863, 863, 1066, 1070, 1071, 1072, 1338, 1345, 1363, 1449, 1509, 1514, 1541, 1551], "highest_longitudinal_frequency_at_gamma_cm-1": 1589, "frequencies_at_zone_boundary_cm-1": {"q = (0, 1/2, 0)": [53, 53, 67, 67, 111, 111, 118, 118, 126, 126, 133, 133, 145, 145, 160, 160, 166, 166, 179, 179, 199, 199, 205, 205, 213, 213, 229, 229, 231, 231, 247, 247, 274, 274, 303, 303, 397, 397, 401, 401, 425, 425, 682, 682, 690, 690, 734, 734, 747, 747, 836, 836, 863, 863, 1070, 1070, 1071, 1071, 1350, 1350, 1438, 1438, 1523, 1523, 1551, 1551], "q = (1/2, 0, 0)": [65, 69, 72, 100, 102, 102, 111, 114, 123, 131, 139, 145, 147, 157, 166, 169, 175, 178, 181, 184, 185, 197, 201, 206, 206, 209, 221, 223, 228, 238, 255, 265, 282, 292, 292, 298, 384, 385, 394, 401, 427, 428, 678, 689, 690, 692, 728, 736, 744, 748, 834, 837, 863, 863, 1065, 1070, 1071, 1073, 1329, 1357, 1368, 1429, 1515, 1532, 1575, 1575], "q = (1/2, 1/2, 1/2)": [66, 66, 90, 90, 97, 97, 114, 114, 118, 118, 143, 143, 154, 154, 155, 155, 173, 173, 186, 186, 202, 202, 205, 205, 217, 217, 221, 221, 241, 241, 248, 248, 275, 275, 305, 305, 392, 392, 392, 392, 418, 418, 682, 682, 691, 691, 732, 732, 748, 748, 852, 852, 854, 854, 1068, 1068, 1071, 1071, 1347, 1347, 1415, 1415, 1541, 1541, 1555, 1555], "q = (1/2, 1/2, 0)": [66, 66, 72, 72, 96, 96, 118, 118, 128, 128, 150, 150, 156, 156, 165, 165, 174, 174, 180, 180, 189, 189, 205, 205, 209, 209, 222, 222, 243, 243, 250, 250, 277, 277, 305, 305, 387, 387, 397, 397, 426, 426, 682, 682, 691, 691, 734, 734, 746, 746, 836, 836, 863, 863, 1068, 1068, 1071, 1071, 1349, 1349, 1399, 1399, 1518, 1518, 1576, 1576], "q = (0, 0, 1/2)": [68, 68, 90, 90, 100, 100, 114, 114, 123, 123, 125, 125, 149, 149, 160, 160, 172, 172, 183, 183, 185, 185, 213, 213, 220, 220, 226, 226, 230, 230, 242, 242, 274, 274, 305, 305, 390, 390, 392, 392, 433, 433, 684, 684, 690, 690, 734, 734, 745, 745, 852, 852, 857, 857, 1067, 1067, 1072, 1072, 1343, 1343, 1413, 1413, 1516, 1516, 1543, 1543], "q = (0, 1/2, 1/2)": [72, 72, 85, 85, 90, 90, 120, 120, 121, 121, 129, 129, 149, 149, 166, 166, 177, 177, 180, 180, 199, 199, 201, 201, 218, 218, 224, 224, 230, 230, 239, 239, 276, 276, 305, 305, 389, 389, 392, 392, 431, 431, 682, 682, 690, 690, 732, 732, 748, 748, 852, 852, 855, 855, 1069, 1069, 1070, 1070, 1358, 1358, 1408, 1408, 1512, 1512, 1547, 1547], "q = (1/2, 0, 1/2)": [73, 73, 80, 80, 98, 98, 120, 120, 127, 127, 130, 130, 149, 149, 157, 157, 182, 182, 187, 187, 195, 195, 206, 206, 211, 211, 230, 230, 237, 237, 249, 249, 270, 270, 309, 309, 386, 386, 400, 400, 417, 417, 684, 684, 690, 690, 733, 733, 745, 745, 852, 852, 853, 853, 1067, 1067, 1072, 1072, 1342, 1342, 1421, 1421, 1543, 1543, 1553, 1553]}, "dispersion_cm-1": {"(ζ, 0, 0)": {"ζ = 0": [0, 0, 0, 88, 102, 115, 116, 119, 121, 127, 133, 137, 147, 152, 156, 164, 168, 169, 174, 182, 195, 205, 205, 210, 213, 216, 227, 228, 230, 231, 254, 270, 276, 284, 301, 307, 384, 391, 398, 400, 415, 422, 677, 689, 690, 690, 729, 737, 745, 747, 835, 837, 863, 863, 1066, 1070, 1071, 1072, 1338, 1345, 1371, 1449, 1509, 1541, 1551, 1578], "ζ = 1/4*": [36, 46, 70, 90, 102, 109, 114, 117, 125, 125, 132, 143, 149, 154, 158, 168, 169, 172, 178, 185, 190, 196, 202, 209, 211, 212, 224, 226, 231, 236, 255, 272, 276, 286, 298, 302, 384, 387, 398, 400, 421, 425, 677, 689, 690, 691, 728, 736, 744, 747, 835, 837, 863, 863, 1065, 1070, 1071, 1073, 1333, 1350, 1370, 1440, 1510, 1543, 1555, 1580], "ζ = 1/2": [65, 69, 72, 100, 102, 102, 111, 114, 123, 131, 139, 145, 147, 157, 166, 169, 175, 178, 181, 184, 185, 197, 201, 206, 206, 209, 221, 223, 228, 238, 255, 265, 282, 292, 292, 298, 384, 385, 394, 401, 427, 428, 678, 689, 690, 692, 728, 736, 744, 748, 834, 837, 863, 863, 1065, 1070, 1071, 1073, 1329, 1357, 1368, 1429, 1515, 1532, 1575, 1575]}, "(0, ζ, 0)": {"ζ = 0": [0, 0, 0, 88, 103, 115, 116, 119, 121, 132, 133, 137, 151, 152, 156, 164, 168, 171, 174, 182, 205, 205, 205, 205, 211, 213, 221, 228, 230, 236, 248, 254, 274, 284, 286, 307, 384, 391, 400, 412, 414, 439, 677, 689, 690, 690, 729, 737, 745, 749, 835, 836, 863, 863, 1066, 1070, 1071, 1075, 1338, 1363, 1425, 1449, 1514, 1537, 1541, 1551], "ζ = 1/4*": [28, 35, 61, 75, 92, 116, 117, 122, 128, 130, 132, 136, 145, 149, 155, 166, 166, 171, 174, 181, 200, 203, 205, 207, 210, 216, 220, 230, 230, 237, 241, 254, 272, 281, 292, 308, 389, 394, 399, 409, 416, 435, 679, 687, 689, 690, 730, 736, 745, 748, 835, 836, 863, 863, 1067, 1070, 1071, 1074, 1341, 1359, 1429, 1446, 1517, 1531, 1546, 1552], "ζ = 1/2": [53, 53, 67, 67, 111, 111, 118, 118, 126, 126, 133, 133, 145, 145, 160, 160, 166, 166, 179, 179, 199, 199, 205, 205, 213, 213, 229, 229, 231, 231, 247, 247, 274, 274, 303, 303, 397, 397, 401, 401, 425, 425, 682, 682, 690, 690, 734, 734, 747, 747, 836, 836, 863, 863, 1070, 1070, 1071, 1071, 1350, 1350, 1438, 1438, 1523, 1523, 1551, 1551]}, "(0, 0, ζ)": {"ζ = 0": [0, 0, 0, 88, 102, 115, 119, 121, 121, 127, 133, 137, 147, 155, 156, 164, 168, 169, 177, 182, 195, 205, 205, 206, 213, 216, 228, 230, 231, 239, 248, 254, 270, 284, 293, 307, 390, 391, 398, 400, 415, 440, 677, 689, 690, 690, 729, 737, 745, 747, 835, 850, 863, 863, 1066, 1070, 1071, 1072, 1338, 1345, 1389, 1449, 1509, 1516, 1541, 1551], "ζ = 1/4*": [35, 50, 68, 92, 98, 102, 111, 120, 122, 127, 130, 134, 150, 153, 157, 163, 167, 175, 176, 180, 193, 200, 202, 213, 216, 217, 229, 229, 230, 233, 245, 248, 273, 277, 299, 307, 387, 388, 396, 400, 423, 438, 679, 688, 689, 690, 730, 737, 744, 747, 841, 852, 860, 861, 1066, 1069, 1072, 1072, 1340, 1344, 1395, 1437, 1513, 1516, 1542, 1547], "ζ = 1/2": [68, 68, 90, 90, 100, 100, 114, 114, 123, 123, 125, 125, 149, 149, 160, 160, 172, 172, 183, 183, 185, 185, 213, 213, 220, 220, 226, 226, 230, 230, 242, 242, 274, 274, 305, 305, 390, 390, 392, 392, 433, 433, 684, 684, 690, 690, 734, 734, 745, 745, 852, 852, 857, 857, 1067, 1067, 1072, 1072, 1343, 1343, 1413, 1413, 1516, 1516, 1543, 1543]}}, "density_of_states": {"bin_width_cm-1": 100, "percent_of_modes": [7, 26, 19, 8, 4, 0, 6, 6, 6, 0, 6, 0, 0, 4, 2, 6]}, "mean_frequency_cm-1": 513, "mean_frequency_by_element_cm-1": {"Na": 175, "Cu": 216, "C": 1001, "O": 513}, "debye_temperature_of_the_mean_frequency_K": 985, "widest_gap_cm-1": 254, "branch_groups": [{"branches": 36, "range_cm-1": [0, 311], "kinetic_energy_percent": {"O": 48, "Na": 33, "Cu": 13}}, {"branches": 6, "range_cm-1": [384, 440], "kinetic_energy_percent": {"O": 68, "Cu": 23}}, {"branches": 4, "range_cm-1": [677, 692], "kinetic_energy_percent": {"O": 90}}, {"branches": 2, "range_cm-1": [728, 737], "kinetic_energy_percent": {"O": 94}}, {"branches": 2, "range_cm-1": [744, 749], "kinetic_energy_percent": {"O": 93}}, {"branches": 4, "range_cm-1": [834, 863], "kinetic_energy_percent": {"C": 76, "O": 24}}, {"branches": 4, "range_cm-1": [1065, 1075], "kinetic_energy_percent": {"O": 98}}, {"branches": 4, "range_cm-1": [1329, 1449], "kinetic_energy_percent": {"C": 73, "O": 27}}, {"branches": 4, "range_cm-1": [1509, 1589], "kinetic_energy_percent": {"C": 71, "O": 29}}], "zero_point_energy_meV_per_atom": 95.4, "vibrational_free_energy_meV_per_atom": {"50 K": 95, "100 K": 93, "200 K": 84, "298 K": 67, "600 K": -15, "1000 K": -173}, "vibrational_entropy_J_per_K_mol_atoms": {"50 K": 1.5, "100 K": 5.4, "200 K": 13.1, "298 K": 19.1, "600 K": 32.2, "1000 K": 43.6}, "isochoric_heat_capacity_J_per_K_mol_atoms": {"50 K": 3.3, "100 K": 8.4, "200 K": 13.6, "298 K": 16.4, "600 K": 21.0, "1000 K": 23.2}, "isochoric_specific_heat_at_298_K_J_per_g_K": 0.787, "mean_on_site_force_constant_N_per_m": {"Na": 46, "Cu": 248, "C": 886, "O": 396}, "rms_displacement_along_one_axis_at_298_K_Å": {"Na": 0.132, "Cu": 0.098, "C": 0.101, "O": 0.12}, "rms_displacement_along_one_axis_at_0_K_Å": {"Na": 0.069, "Cu": 0.044, "C": 0.054, "O": 0.064}, "rms_displacement_by_axis_at_298_K_Å": {"Na": {"a": 0.127, "b": 0.133, "c": 0.139}, "Cu": {"a": 0.108, "b": 0.087, "c": 0.098}, "C": {"a": 0.114, "b": 0.092, "c": 0.1}, "O": {"a": 0.129, "b": 0.109, "c": 0.125}}}, "ground_state": {"method": "r²SCAN", "program": "dft", "energy_above_hull_meV_per_atom": 0, "magnetic_order": "ferromagnetic", "kind_of_order_is_decided_in_this_method": false}, "notes_on_the_results": {"notes": ["The zone's boundary is listed only where a wave doubles the cell. The softest mode there has 47% of its kinetic energy on O, 23% on Cu, 18% on Na and 11% on C, and moves the atoms mostly along a. O moves furthest.", "The forces are those of its calculated ferromagnetic order at 0 K.", "The remaining notes are on the crystal's structure and ground state.", "The magnetic order is undecided, since the lowest states are too close to rank with confidence.", "The gap depends on the order: in r²SCAN and on the same k-points, another state, with opposed spins and no net moment, has a gap that is 0.09 eV wider.", "Without a U, the gap in r²SCAN of a compound with moments on an open d shell can be several times too narrow."]}, "run_times": {"this_property": ["r²SCAN single point, 159 runs (spin-polarised): from 17 s (22 atoms, 96 k-points) to 61 s (44 atoms, 48 k-points) on 16 vCPUs (AMD EPYC), summing to 1.8 h.", "PBEsol+U single point, 4 runs (22 atoms, spin-polarised): from 10 s (24 k-points, light settings) to 15 s (40 k-points) on 4 vCPUs (AMD EPYC), summing to 50 s.", "PBEsol+U single point (22 atoms, 168 k-points, spin-polarised): 15 s on 16 vCPUs (AMD EPYC).", "PBEsol+U search for the lowest filling of the orbitals, 2 runs (22 atoms, 12 k-points, spin-polarised, light settings): 10 to 43 s each on 4 vCPUs (AMD EPYC).", "PBEsol+U relaxation (22 atoms, 40 k-points, spin-polarised, 7 steps): 18 s on 16 vCPUs (AMD EPYC).", "PBEsol+U single point with band energies, 2 runs (22 atoms, 168 k-points, spin-polarised): 9 s (bands at 15 k-points) and 23 s (bands at 97 k-points) on 16 vCPUs (AMD EPYC).", "PBEsol+U DFPT permittivity and Born charges with their ground state (22 atoms, 60 k-points, further k-points of its own for the field's response, spin-polarised): 38 s on 16 vCPUs (AMD EPYC).", "phonopy, phonon spectrum and thermal properties from given force constants (22 atoms): 8 s on 4 vCPUs (AMD EPYC).", "phonopy, phonon density of states from given force constants (22 atoms): 4 s on 4 vCPUs (AMD EPYC).", "phonopy, phonon dispersion from given force constants (22 atoms): 2 s on 4 vCPUs (AMD EPYC).", "Together these used 30 vCPU-hours."]}}